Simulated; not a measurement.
{"formula": "Ta3WSe2S6", "space_group": "Imm2", "property": "electric field gradients and quadrupole couplings", "method": {"name": "r²SCAN+rVV10", "program": "dft", "known_error": "In our tests on 74 crystals, none a known magnet or with a U, 83 quadrupole couplings lay typically 10% from the measured ones, but small ones can be far off, and in four salts with nearly degenerate d orbitals Fe's Mössbauer splittings were mostly 1.6 to 3 times too large."}, "notes": ["The gradients are for atoms at rest. Vzz is the tensor's principal value of largest size. A coupling is the size of eQVzz/h, for the isotope's tabulated quadrupole moment Q (Stone, IAEA, INDC(NDS)-0833, 2021). A site's number counts its element's sites in the structure's order.", "Spin–orbit coupling is left out, which can move the gradients at and beside Ta and W. In our tests it moved some heavy elements' by next to nothing, and Bi's in Bi₂Se₃ by over half.", "We haven't compared a gradient at W with measurement, so the known error doesn't cover it.", "The remaining notes are on the crystal's structure and ground state.", "The magnetic orders were compared without spin–orbit coupling, which is strong on Ta, and can change which is lowest.", "r²SCAN+rVV10 can give a metal moments that are too large, or that the real one lacks, and can choose the wrong order."], "caution": "Some of these results are doubtful; see the notes after them.", "values": {"sites": {"Ta1": {"Vzz_1e21_V_per_m2": -13.9, "asymmetry": 0.15, "isotope": "181Ta", "quadrupole_coupling_size_MHz": 1068, "highest_NQR_line_MHz": 228}, "Ta2": {"Vzz_1e21_V_per_m2": -17.6, "asymmetry": 0.02, "isotope": "181Ta", "quadrupole_coupling_size_MHz": 1352, "highest_NQR_line_MHz": 290}, "W": {"Vzz_1e21_V_per_m2": -15.8, "asymmetry": 0.18}, "Se": {"Vzz_1e21_V_per_m2": -4.87, "asymmetry": 0.38}, "S1": {"Vzz_1e21_V_per_m2": -5.78, "asymmetry": 0.56, "Vzz_axis": "at 60° to its shortest bond (to W)", "isotope": "33S", "quadrupole_coupling_size_MHz": 9.7, "highest_NQR_line_MHz": 5.09}, "S2": {"Vzz_1e21_V_per_m2": -2.97, "asymmetry": 0.11, "isotope": "33S", "quadrupole_coupling_size_MHz": 4.98, "highest_NQR_line_MHz": 2.49}, "S3": {"Vzz_1e21_V_per_m2": 4.04, "asymmetry": 0.94, "Vzz_axis": "at 26° to its shortest bond (to W)", "isotope": "33S", "quadrupole_coupling_size_MHz": 6.78, "highest_NQR_line_MHz": 3.86}}}, "structure": {"cell": {"a": 3.324, "b": 24.84, "c": 5.748}, "sites": [["Ta", "2a", 0, 0, 0], ["Ta", "4d", 0, 0.2499, 0.0079], ["W", "2b", 0, 0.5, 0.0078], ["Se", "4d", 0, 0.3198, 0.6754], ["S", "4d", 0, 0.0607, 0.3428], ["S", "4d", 0, 0.1885, 0.6752], ["S", "4d", 0, 0.438, 0.3337]], "relaxed_in": "r²SCAN+rVV10", "starting_structure": "a calculated one, made by putting other elements into a structure from the Materials Project or the Crystallography Open Database and relaxing it with the learned potential PET-OMat"}, "ground_state": {"method": "r²SCAN+rVV10", "program": "dft", "energy_above_hull_meV_per_atom": 19, "magnetic_order": "antiferromagnetic"}, "notes_on_the_results": {"notes": ["By Löwdin's projections, S1's p orbital along the axis of Vzz holds 1.57 electrons, and the two across it 1.42 each on average; S2's p orbital along the axis of Vzz holds 1.55 electrons, and the two across it 1.45 each on average; S3's p orbital along the axis of Vzz holds 1.41 electrons, and the two across it 1.51 each on average. These counts move charge from anions to cations, so they compare only between sites with like neighbours, and to about 0.03 electron. In our tests an imbalance of under 0.2 electron followed the gradient poorly.", "At Ta1, Ta2, W and Se, a coarser mesh of k-points may change the gradient by up to a quarter, or by 0.04 × 10²¹ V/m² where it is small.", "The gradients are those of the magnetic state, whose order, uneven filling of the orbitals or slight distortion can give a site a gradient or an asymmetry that the structure's symmetry forbids. Where it makes a site's atoms differ, the largest is given. Vzz runs from −2.97 to −2.72 at S2 and from −4.87 to −4.72 at Se. An NQR line leaves out the hyperfine field of that order, which would split it.", "Where the asymmetry is near 1, Vzz's sign and axis say little."]}, "run_times": {"this_property": ["r²SCAN+rVV10 single point with electric field gradients, 2 runs (24 atoms, spin-polarised): 5.8 min (225 k-points) and 9.5 min (480 k-points) on 16 vCPUs (AMD EPYC).", "r²SCAN+rVV10 single point (24 atoms, 324 k-points, spin-polarised): 7.0 min on 16 vCPUs (AMD EPYC).", "Together these used 5.9 vCPU-hours."]}}